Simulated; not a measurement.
{"formula": "NaTiF4", "space_group": "Pbcn", "property": "electric field gradients and quadrupole couplings", "method": {"name": "r²SCAN+U (U = 1.4 eV on Ti)", "program": "dft", "known_error": "In our tests on 74 crystals, none a known magnet or with a U, 83 quadrupole couplings lay typically 10% from the measured ones, but small ones can be far off, and in four salts with nearly degenerate d orbitals Fe's Mössbauer splittings were mostly 1.6 to 3 times too large."}, "notes": ["The gradients are for atoms at rest. Vzz is the tensor's principal value of largest size. A coupling is the size of eQVzz/h, for the isotope's tabulated quadrupole moment Q (Stone, IAEA, INDC(NDS)-0833, 2021). A site's number counts its element's sites in the structure's order.", "The gradients are those of the magnetic state, whose order, uneven filling of the orbitals or slight distortion can give a site a gradient or an asymmetry that the structure's symmetry forbids. Where it makes a site's atoms differ, the largest is given. An NQR line leaves out the hyperfine field of that order, which would split it.", "The remaining notes are on the crystal's structure and ground state.", "In our tests on five chlorides and bromides, the gap in r²SCAN with a U was up to 1.5 eV too narrow. We have tested no fluoride, whose gap may be several eV too narrow.", "r²SCAN+U can choose the wrong magnetic order, or give one to a crystal that really has none.", "A U can give moments to a compound with one d electron that really has none, as it does the metal SrVO₃, and VO₂, whose ions really pair."], "caution": "The crystal's structure or ground state is in some doubt; see the notes after the results.", "structure": {"cell": {"a": 4.961, "b": 5.801, "c": 11.009}, "sites": [["Na", "4a", 0, 0, 0], ["Ti", "4c", 0, 0.3334, 0.25], ["F", "8d", 0.1794, 0.3097, 0.0991], ["F", "8d", 0.2447, 0.0757, 0.3159]], "relaxed_in": "r²SCAN+U (U = 1.4 eV on Ti)", "starting_structure": "a measured one from the Crystallography Open Database"}, "values": {"sites": {"Na": {"Vzz_1e21_V_per_m2": 1.25, "asymmetry": 0.6, "Vzz_axis": "at 86° to its shortest bond (to F)", "isotope": "23Na", "quadrupole_coupling_size_MHz": 3.14, "highest_NQR_line_MHz": 1.66}, "Ti": {"Vzz_1e21_V_per_m2": 2.67, "asymmetry": 0.0, "isotope": "49Ti", "quadrupole_coupling_size_MHz": 16.0, "highest_NQR_line_MHz": 3.42}, "F1": {"Vzz_1e21_V_per_m2": 3.45, "asymmetry": 0.43}, "F2": {"Vzz_1e21_V_per_m2": 7.01, "asymmetry": 0.62}}}, "ground_state": {"method": "r²SCAN+U", "program": "dft", "energy_above_hull_meV_per_atom": 0, "magnetic_order": "antiferromagnetic"}, "notes_on_the_results": {"notes": ["The remaining notes are on the crystal's structure and ground state.", "The electrons with a U may settle in several states, and this is the lowest that a search found in this cell."]}, "run_times": {"this_property": ["r²SCAN+U single point with electric field gradients (24 atoms, 120 k-points, spin-polarised): 44 s on 16 vCPUs (AMD EPYC)."]}}